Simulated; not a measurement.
{"property": "formation energy and charge levels of a defect in a 2D semiconductor or insulator", "host": "monolayer MoTe₂ (2H)", "formula": "MoTe2", "defect": "As on a site of Te beside a vacancy on a site of Te across the layer", "symbol": "As_Te–v_Te(across)", "series": ["Atoms on a site of Te, beside a vacancy on a site of Te across the layer, in monolayer MoTe₂, with what is put in changing", "Monolayers with As on the site of an anion beside a vacancy on the site of an anion across the layer, with the host changing"], "method": "Plane-wave PAW DFT in our DFT code, on a free-standing monolayer that repeats only in its plane, with no symmetry and no vibrations. r²SCAN+rVV10 made 100 rough relaxations in a cell of 36 sites at one k-point, from different sites, remade bonds, random moves and net spins, and from the lowest neutral shapes among 120 relaxations in a learned potential. The search had no starts from the learned potential PET-MAD. In 3,051 other cases its starts gave a neutral form over 0.1 eV (4% of a typical gap) below the other first starts' in 1.0%, and such a form of another defect in 2.4%. That test covered only neutral states. r²SCAN+rVV10 relaxed the lowest few at each charge in the main cell of 108 sites at Γ, and HSE06, which has no dispersion here, relaxed the lowest few of those, and each charge's shape at the next. r²SCAN+rVV10 also tried HSE06's lowest. rev-vdW-DF2 relaxed only r²SCAN+rVV10's lowest, or failing that HSE06's. Each of these three functionals has its own lattice, which is held. Forces were brought under 0.025 eV/Å. The charges from −2 to +2 were tried. The screened hybrid is a single point on HSE06's structure. It is r²SCAN with a share of exact exchange that follows the sheet's calculated screening, from 5% at short range to 100% at long range. Spin–orbit coupling is only in the values that name it, which are single points with any moment along the normal. Each listed charge's lowest state in the main cell was tested by our DFT code's search for lower electronic states. A charged cell is corrected to a lone defect by our own form of the dielectric-slab correction (after Komsa and others, Phys. Rev. X 4, 031044), with r²SCAN+rVV10's static polarisabilities and the far atoms' potentials.", "lab_check_and_known_error": "This kind missed its lab check for levels, sites and ionisation energies, and passed it for the type of doping. The levels were measured by tunnelling in Mo and W dichalcogenides on substrates, while these sheets are free, and are themselves uncertain by 0.1 to 0.35 eV. With spin–orbit shifts added, HSE06's one-electron levels missed 21 measured depths by 0.30 eV on average (14% of the gap, against a mark of 10%), mostly by being shallower, and ordered 87% of clearly different pairs rightly. Its charge transition levels missed 12 by 0.29 eV (15%), the screened hybrid's by 0.27 (14%), and both ordered only 55% rightly. HSE06 had the measured type of doping in 24 of 26 cases, and the site, shape or spin in 10 of 14, some of them measured on thicker crystals, and two hosts' ionisation energies missed by 3% on average. Before doubtful measurements were set aside those were 25 of 29, 10 of 15 and, for three hosts, 6%. No formation energy was checked against a measurement. In r²SCAN+rVV10, and mostly in Mo and W dichalcogenides, a cell about twice as large moved formation energies and levels by 0.02 eV on average (under 1% of the mean energy or gap), though a shallow carrier's can move by 0.2. In that functional VASP repeated 49 formation energies to 0.02 eV on average (0.7% of their mean size), and 99 levels to under 0.01 eV (0.3% of the gap). In 59 cases from across this kind, a search with three times the starts found an HSE06 state that was over 0.1 eV lower (4% of a typical gap) at 10 of 195 charges, by up to 0.85 eV, though at none in a Mo or W dichalcogenide.", "definitions": "A defect counts as named while its guests stay near their sites and no other atom leaves its own by most of a bond. Other defects of the same atoms, such as swaps, weren't searched in full. Charge transition levels are thermodynamic, between the lowest shapes and spins found at each charge, and include the weakly screened energy of charging a sheet in vacuum. Of the band gaps, only the screened hybrid's and G₀W₀'s have that energy too, so a level just beyond another method's edge (a negative depth) can be inside a free sheet's gap. The screened hybrid's depths can be a few tenths of an eV too large, as its gap is mostly wider than G₀W₀'s and lacks spin–orbit coupling. A substrate or a dielectric would narrow the gap, and make donors and acceptors shallower. A carrier spreads over the cell if its mean weight on the outer half of the atoms is over 60% of that on all. A charge that is only such a carrier isn't counted, and a method that doesn't hold a charge has no value for its levels. A defect that is positive at mid-gap acts as a donor, and one that is negative as an acceptor, while a neutral one may still be a deep trap. There two charges are given where a level lies within 0.1 eV, and a neutral defect's spread carrier counts as given up. The screening length is 2π times the in-plane polarisability. One-electron levels are Kohn–Sham eigenvalues above that method's valence band, aligned by the far atoms with no charge correction. They're among the ten bands on either side of the last filled one, less those that spread over the cell. Without spin or spin–orbit coupling each holds two electrons. HSE06's solid reservoirs have r²SCAN+rVV10's cells, which are scaled to its own minimum unless they hold layers, chains or molecules. In a limit that is rich in one of the host's elements, the monolayer sets the other's, and no further compound is considered. A method in which the monolayer is unstable against its elements has no such limits. Heights count from the bent sheet, and nearest atoms are in Å from the defect's middle, with z along the normal. Moments are Hirshfeld's. A small v is a vacancy.", "notes": ["As_Te–v_Te(across)(0) has opposed moments in HSE06, which favours them, so it may be a broken-symmetry stand-in for the true spin state. Its largest moment is 0.9 μB there, and 0.7 in r²SCAN+rVV10.", "As_Te–v_Te(across)(-2) has opposed moments in HSE06, which favours them, so it may be a broken-symmetry stand-in for the true spin state. Its largest moment is 1.4 μB there, and 1.3 in r²SCAN+rVV10.", "At the charge +2, r²SCAN+rVV10 didn't hold a further hole at the defect."], "host_values": {"lattice_constants_Å": {"HSE06": [3.512], "r²SCAN+rVV10": [3.54], "rev-vdW-DF2": [3.538]}, "bonds_in_HSE06_Å": {"Mo–Te": [2.7]}, "band_gap_eV": {"HSE06": 1.57, "screened hybrid": 1.9, "r²SCAN+rVV10": 1.17, "rev-vdW-DF2": 1.11, "r²SCAN+rVV10 with spin–orbit coupling": 1.04, "G₀W₀ from r²SCAN, on HSE06's structure": 1.67}, "valence_band_from_the_vacuum_eV": {"HSE06": -5.22, "screened hybrid": -5.4, "r²SCAN+rVV10": -5.08, "rev-vdW-DF2": -5.08, "r²SCAN+rVV10 with spin–orbit coupling": -4.95}, "static_screening_length_in_r²SCAN+rVV10_Å": 67.6, "carriers_trapped_by_the_perfect_sheet": {"about": "In the same cells and methods, the sheet with no defect was searched for a pair of holes or of electrons that traps itself, from joined atoms and broken bonds, and in HSE06 for a single carrier, from a few distortions. A positive depth means that they are lower trapped than in the band, and a negative one that the state is metastable. No barrier to trapping was calculated, and none of this was checked against a measurement.", "states": [{"carriers": "an electron", "structure_in_HSE06": "No bond is made or broken. The largest moment is 0.78 μB, on Mo.", "transition": "(0/-1)", "below_the_conduction_band_eV": {"HSE06": -0.06, "screened hybrid": 0.02}}, {"carriers": "two electrons", "structure_in_HSE06": "No bond is made or broken. The largest moment is 0.80 μB, on Mo.", "transition": "(0/-2)", "below_the_conduction_band_eV": {"HSE06": -0.33, "screened hybrid": -0.24}}]}, "formation_energy_eV_per_formula_unit": {"HSE06": -1.0, "r²SCAN+rVV10": -0.66, "rev-vdW-DF2": -0.53}}, "formation_energy_when_neutral_eV": {"from solid As (R-3m) and solid Te (P3_121)": {"HSE06": 3.22, "r²SCAN+rVV10": 3.14, "rev-vdW-DF2": 3.15}, "on the two limits": "They are lower bounds, since a guest's own compounds with the host's elements may form first, which can raise them by several eV.", "Mo-rich, with As from solid As (R-3m)": {"HSE06": 2.22, "r²SCAN+rVV10": 2.48, "rev-vdW-DF2": 2.62}, "Te-rich, with As from solid As (R-3m)": {"HSE06": 3.22, "r²SCAN+rVV10": 3.14, "rev-vdW-DF2": 3.15}}, "energy_to_part_it_into_its_two_neutral_defects_eV": {"HSE06": 0.39, "r²SCAN+rVV10": 0.37, "rev-vdW-DF2": 0.11}, "charge_with_the_Fermi_level_at_mid_gap": {"HSE06": "0 or -1", "screened hybrid": "0 or -1", "r²SCAN+rVV10": "0 or -1", "rev-vdW-DF2": "0"}, "charges_stable_within_the_gap": {"HSE06": [1, 0, -1], "screened hybrid": [1, 0, -1]}, "charge_transition_levels": [{"transition": "(+1/0)", "from_the_vacuum_eV": {"HSE06": -4.98, "screened hybrid": -4.91, "r²SCAN+rVV10": -4.94, "rev-vdW-DF2": -4.85, "r²SCAN+rVV10 with spin–orbit coupling": -4.92}, "above_the_valence_band_eV": {"HSE06": 0.24, "screened hybrid": 0.49, "r²SCAN+rVV10": 0.14, "rev-vdW-DF2": 0.23, "r²SCAN+rVV10 with spin–orbit coupling": 0.03}, "below_the_conduction_band_eV": {"HSE06": 1.33, "screened hybrid": 1.41, "r²SCAN+rVV10": 1.03, "rev-vdW-DF2": 0.88, "r²SCAN+rVV10 with spin–orbit coupling": 1.01}}, {"transition": "(0/-1)", "from_the_vacuum_eV": {"HSE06": -4.47, "screened hybrid": -4.39, "r²SCAN+rVV10": -4.4, "rev-vdW-DF2": -4.29, "r²SCAN+rVV10 with spin–orbit coupling": -4.39}, "above_the_valence_band_eV": {"HSE06": 0.74, "screened hybrid": 1.01, "r²SCAN+rVV10": 0.68, "rev-vdW-DF2": 0.79, "r²SCAN+rVV10 with spin–orbit coupling": 0.56}, "below_the_conduction_band_eV": {"HSE06": 0.83, "screened hybrid": 0.89, "r²SCAN+rVV10": 0.5, "rev-vdW-DF2": 0.32, "r²SCAN+rVV10 with spin–orbit coupling": 0.48}}, {"transition": "(-1/-2)", "from_the_vacuum_eV": {"HSE06": -3.43, "screened hybrid": -3.36, "r²SCAN+rVV10": -3.4, "rev-vdW-DF2": -3.28, "r²SCAN+rVV10 with spin–orbit coupling": -3.39}, "above_the_valence_band_eV": {"HSE06": 1.79, "screened hybrid": 2.04, "r²SCAN+rVV10": 1.67, "rev-vdW-DF2": 1.8, "r²SCAN+rVV10 with spin–orbit coupling": 1.56}, "below_the_conduction_band_eV": {"HSE06": -0.22, "screened hybrid": -0.14, "r²SCAN+rVV10": -0.5, "rev-vdW-DF2": -0.69, "r²SCAN+rVV10 with spin–orbit coupling": -0.52}, "notes_on_the_results": {"caution": ["In HSE06 and the screened hybrid the perfect sheet's own level for trapped electrons is deeper than this one or within 0.2 eV of it, so in this step the defect holds them little better, if at all."]}}], "agreement_of_the_methods": "HSE06, r²SCAN+rVV10 and rev-vdW-DF2 agree on the sign of the formation energy from the elements, and span 0.08 eV, or 2% of the largest. HSE06, screened hybrid, r²SCAN+rVV10 and rev-vdW-DF2 agree on its charge at mid-gap, though a level lies close to there. From the vacuum, the 4 functionals' (+1/0) levels span 0.13 eV, or 8% of HSE06's gap. From the vacuum, the 4 functionals' (0/-1) levels span 0.18 eV, or 11% of HSE06's gap. From the vacuum, the 4 functionals' (-1/-2) levels span 0.15 eV, or 10% of HSE06's gap.", "states": [{"charge": 1, "method": "HSE06", "net_spin_μB": 0, "structure": "One As lies 0.77 Å inwards from a site of Te, with 3 Mo at 2.39 Å. A site of Te is empty, and around it Mo–Mo is 3.77 Å, against 3.51 Å in the perfect sheet. The two sites are 3.58 Å apart, one above the other.", "Bader_charges_e": ["As -0.56"], "one_electron_levels_in_the_gap_eV": {"HSE06": ["1.03 (×2): empty, 70% on Mo, 29% on Te", "1.34: empty, 55% on Mo, 23% on Te, 22% on As"], "r²SCAN+rVV10 with spin–orbit coupling": ["0.51 (×4): empty", "0.87 (×2): empty"]}, "charge_correction_eV": 0.66, "nearest_atoms": ["As 0.00 0.00 1.04", "Mo 1.88 1.09 0.05", "Mo 0.00 -2.18 0.05", "Mo -1.88 1.09 0.05", "Te 1.73 -3.01 -1.81", "Te 3.48 0.01 -1.82", "Te -1.74 -3.02 -1.81", "Te -3.48 0.01 -1.81", "Te -1.75 3.01 -1.81", "Te 1.74 3.01 -1.81", "Te 1.74 -3.05 1.86", "Te -1.74 -3.05 1.87", "Te -1.77 3.03 1.87", "Te 3.51 0.02 1.87", "Te 1.77 3.03 1.86", "Te -3.51 0.02 1.87", "Mo 3.39 -1.95 0.02", "Mo 0.00 3.91 0.03", "Mo -3.39 -1.96 0.03"], "next_states_found": [{"higher_by_eV": {"HSE06": 0.29}, "net_spin_μB": 2, "structure": "One As lies 0.82 Å inwards from a site of Te, with 3 Mo at 2.41 Å. A site of Te is empty, and around it Mo–Mo is 3.77 (×2) and 3.97 Å, against 3.51 Å in the perfect sheet. The two sites are 3.58 Å apart, one above the other. Its moments are opposed (a broken-symmetry state), so this isn't a true gap between multiplets."}]}, {"charge": 0, "method": "HSE06", "net_spin_μB": 1, "structure": "One As lies 0.88 Å inwards and 0.05 Å sideways from a site of Te, with 3 Mo at 2.40 Å. A site of Te is empty, and around it Mo–Mo is 3.82 (×2) and 3.96 Å, against 3.51 Å in the perfect sheet. The two sites are 3.58 Å apart, one above the other.", "largest_moments_μB": ["Mo 0.86", "Mo 0.86", "Mo -0.50", "Mo -0.21", "Mo -0.05", "Mo -0.05"], "Bader_charges_e": ["As -0.56"], "one_electron_levels_in_the_gap_eV": {"HSE06": ["0.09: up, filled, 63% on Mo, 36% on Te", "1.11: up, empty, 66% on Mo, 26% on Te, 8% on As", "1.11: down, empty, 66% on Mo, 28% on Te, 7% on As"], "r²SCAN+rVV10 with spin–orbit coupling": ["0.11: filled", "0.62: empty", "0.67: empty"]}, "nearest_atoms": ["As -0.02 -0.01 0.94", "Mo 1.89 1.09 0.02", "Mo 0.05 -2.25 0.08", "Mo -1.93 1.17 0.08", "Te 1.75 3.03 -1.83", "Te 3.50 0.00 -1.83", "Te -1.71 -3.01 -1.81", "Te -3.47 0.03 -1.80", "Te -1.73 3.04 -1.82", "Te 1.77 -3.02 -1.83", "Te 1.78 3.04 1.84", "Te 3.52 0.02 1.84", "Te -1.76 -3.05 1.88", "Te -3.53 0.00 1.88", "Te -1.74 3.09 1.90", "Te 1.81 -3.05 1.89", "Mo -3.40 -1.96 0.02", "Mo 3.43 -1.96 0.01", "Mo 0.02 3.95 0.02"], "next_states_found": [{"higher_by_eV": {"HSE06": 0.11}, "net_spin_μB": 1, "structure": "One As lies 0.29 Å inwards from a site of Te, with 3 Mo at 2.46 Å. A site of Te is empty, and around it Mo–Mo is 3.42 Å, against 3.51 Å in the perfect sheet. The two sites are 3.58 Å apart, one above the other."}, {"higher_by_eV": {"HSE06": 0.22}, "net_spin_μB": 3, "structure": "One As lies 1.79 Å inwards from a site of Te, with 3 Mo at 2.40 (×2) and 2.44 Å. A site of Te is empty, and around it Mo–Mo is 4.14 (×2) and 4.23 Å, against 3.51 Å in the perfect sheet. The two sites are 3.58 Å apart, one above the other. Its moments are opposed (a broken-symmetry state), so this isn't a true gap between multiplets."}]}, {"charge": -1, "method": "HSE06", "net_spin_μB": 2, "structure": "One As lies 1.41 Å inwards from a site of Te, with 3 Mo at 2.42 Å. A site of Te is empty, and around it Mo–Mo is 4.14 Å, against 3.51 Å in the perfect sheet. The two sites are 3.58 Å apart, one above the other.", "largest_moments_μB": ["Mo 0.93", "Mo 0.93", "Mo 0.93", "Mo -0.28", "Mo -0.28", "Mo -0.28", "As -0.13"], "Bader_charges_e": ["As -0.52"], "one_electron_levels_in_the_gap_eV": {"HSE06": ["1.43 (×2): up, empty, 70% on Mo, 28% on Te", "1.53: up, empty, 58% on Mo, 41% on Te", "0.04 (×2): down, filled, 74% on Mo, 23% on Te", "1.56: down, empty, 57% on Mo, 43% on Te"], "r²SCAN+rVV10 with spin–orbit coupling": ["0.04 (×2): filled", "0.99: empty"]}, "charge_correction_eV": 0.62, "nearest_atoms": ["As 0.00 0.00 0.39", "Mo 0.00 -2.39 0.02", "Mo -2.07 1.20 0.02", "Mo 2.07 1.20 0.02", "Te -1.76 -3.03 -1.87", "Te -3.50 -0.01 -1.87", "Te -1.74 3.04 -1.87", "Te 1.76 -3.03 -1.87", "Te 3.51 -0.01 -1.87", "Te 1.75 3.04 -1.87", "Te -1.78 -3.04 1.89", "Te -3.52 -0.02 1.89", "Te -1.75 3.06 1.89", "Te 1.78 -3.04 1.89", "Te 3.53 -0.02 1.89", "Te 1.75 3.06 1.89", "Mo 3.38 -1.95 0.00", "Mo -3.37 -1.95 0.00", "Mo 0.00 3.90 0.00"], "next_states_found": [{"higher_by_eV": {"HSE06": 0.07}, "net_spin_μB": 0, "structure": "One As lies on a site of Te, with 3 Mo at 2.51 Å. A site of Te is empty, and around it Mo–Mo is 3.12 Å, against 3.51 Å in the perfect sheet. The two sites are 3.58 Å apart, one above the other. Of the host's atoms, these have drawn together: Mo–Mo from 3.51 to 3.12 Å (×3)."}, {"higher_by_eV": {"HSE06": 0.25}, "net_spin_μB": 0, "structure": "One As lies 1.25 Å inwards from a site of Te, with 3 Mo at 2.39 (×2) and 2.48 Å. A site of Te is empty, and around it Mo–Mo is 4.04 and 4.12 (×2) Å, against 3.51 Å in the perfect sheet. The two sites are 3.58 Å apart, one above the other. Its moments are opposed (a broken-symmetry state), so this isn't a true gap between multiplets."}]}, {"charge": -2, "method": "HSE06", "net_spin_μB": 3, "structure": "One As lies 1.79 Å inwards and 0.10 Å sideways from a site of Te, with 3 Mo at 2.43 Å. A site of Te is empty, and around it Mo–Mo is 4.10 (×2) and 4.39 Å, against 3.51 Å in the perfect sheet. The two sites are 3.58 Å apart, one above the other. Of the host's atoms, these have drawn together: Mo–Mo from 3.51 to 3.16 Å (×2).", "largest_moments_μB": ["Mo 1.40", "Mo 1.40", "Mo 1.05", "Mo -0.46", "Mo -0.33", "Mo -0.33", "As -0.13"], "Bader_charges_e": ["As -0.54"], "one_electron_levels_in_the_gap_eV": {"HSE06": ["0.52: up, filled, 70% on Mo, 27% on Te", "1.45: up, empty, 72% on Mo, 26% on Te", "0.14: down, filled, 72% on Mo, 23% on Te", "0.32: down, filled, 71% on Mo, 26% on Te", "1.56: down, empty, 63% on Mo, 37% on Te"], "r²SCAN+rVV10 with spin–orbit coupling": ["0.08: filled", "0.28: filled", "0.52: filled"]}, "charge_correction_eV": 2.56, "nearest_atoms": ["As 0.00 0.07 0.00", "Mo -2.19 1.10 0.00", "Mo 2.20 1.10 0.00", "Mo 0.00 -2.36 0.00", "Te -1.77 -3.04 1.87", "Te -1.77 -3.04 -1.86", "Te 1.78 -3.04 1.87", "Te 1.78 -3.04 -1.86", "Te -1.73 3.03 1.83", "Te -1.73 3.03 -1.83", "Te 1.73 3.03 1.83", "Te 1.73 3.03 -1.83", "Te -3.59 -0.07 1.91", "Te -3.59 -0.07 -1.91", "Te 3.59 -0.07 1.91", "Te 3.59 -0.07 -1.91", "Mo 3.43 -1.99 0.00", "Mo -3.42 -1.99 0.00", "Mo 0.00 4.07 0.00"], "next_states_found": [{"higher_by_eV": {"HSE06": 0.09}, "net_spin_μB": 3, "structure": "One As lies 0.32 Å inwards from a site of Te, with 3 Mo at 2.49 Å. A site of Te is empty, and around it Mo–Mo is 3.57 Å, against 3.51 Å in the perfect sheet. The two sites are 3.58 Å apart, one above the other. Its moments are opposed (a broken-symmetry state), so this isn't a true gap between multiplets."}, {"higher_by_eV": {"HSE06": 0.17}, "net_spin_μB": 5, "structure": "One As lies 1.78 Å inwards and 0.16 Å sideways from a site of Te, with 3 Mo at 2.42 (×2) and 2.44 Å. A site of Te is empty, and around it Mo–Mo is 4.01 (×2) and 4.50 Å, against 3.51 Å in the perfect sheet. The two sites are 3.58 Å apart, one above the other. Of the host's atoms, these have drawn together: Mo–Mo from 3.51 to 3.10 Å (×2). Its moments are opposed (a broken-symmetry state), so this isn't a true gap between multiplets."}]}], "lowest_neutral_shapes_of_the_search": [{"method": "r²SCAN+rVV10, roughly, in the small cell", "above_the_lowest_eV": 0.0, "net_spin_μB": 1, "structure": "One As lies 1.07 Å inwards and 0.07 Å sideways from a site of Te, with 3 Mo at 2.42 Å. A site of Te is empty, and around it Mo–Mo is 3.96 (×2) and 4.10 Å, against 3.54 Å in the perfect sheet. The two sites are 3.58 Å apart, one above the other."}, {"method": "r²SCAN+rVV10, roughly, in the small cell", "above_the_lowest_eV": 0.13, "net_spin_μB": 3, "structure": "One As lies 1.75 Å inwards and 0.09 Å sideways from a site of Te, with 3 Mo at 2.41 (×2) and 2.44 Å. A site of Te is empty, and around it Mo–Mo is 4.13 (×2) and 4.29 Å, against 3.54 Å in the perfect sheet. The two sites are 3.58 Å apart, one above the other."}, {"method": "r²SCAN+rVV10, roughly, in the small cell", "above_the_lowest_eV": 0.25, "net_spin_μB": 1, "structure": "One As lies 0.34 Å inwards from a site of Te, with 3 Mo at 2.46 Å. A site of Te is empty, and around it Mo–Mo is 3.48 and 3.50 (×2) Å, against 3.54 Å in the perfect sheet. The two sites are 3.58 Å apart, one above the other."}, {"method": "r²SCAN+rVV10, roughly, in the small cell", "above_the_lowest_eV": 0.47, "net_spin_μB": 1, "structure": "One As lies 0.07 Å outwards from a site of Te, with 3 Mo at 2.53 Å. A site of Te is empty, and around it Mo–Mo is 2.94 and 3.08 (×2) Å, against 3.54 Å in the perfect sheet. The two sites are 3.58 Å apart, one above the other. Of the host's atoms, these have drawn together: Mo–Mo from 3.54 to 2.94 Å and Mo–Mo from 3.54 to 3.08 Å (×2)."}], "run_times": ["r²SCAN+rVV10 single point in our DFT code (36 atoms): 14 s on 4 vCPUs (AMD EPYC).", "r²SCAN+rVV10 rough relaxations of the search, up to eight in turn, in our DFT code, 24 runs (35 atoms): 68 to 1,805 s each on 4 vCPUs (AMD EPYC 9755).", "relaxations with a learned potential, and not DFT (35 atoms): 2 s on one shared H100.", "r²SCAN+rVV10 single point in our DFT code, 6 runs (107 to 108 atoms): 43 to 333 s each on 16 vCPUs (AMD EPYC, AMD EPYC 9755).", "r²SCAN+rVV10 relaxation in our DFT code, 15 runs (107 atoms): 114 to 2,161 s each on 16 vCPUs (AMD EPYC 9755, Intel Xeon 6975P-C).", "HSE06 single point in our DFT code (108 atoms): 14 s on one H100.", "HSE06 relaxation in our DFT code, 22 runs (107 atoms): 13 to 49 s each on one H100.", "HSE06 search for a lower electronic state in our DFT code, 6 runs (107 atoms): 53 to 71 s each on one H100.", "r²SCAN+rVV10 search for a lower electronic state in our DFT code, 6 runs (107 atoms): 750 to 1,066 s each on 16 vCPUs (AMD EPYC 9755, Intel Xeon 6975P-C).", "screened hybrid single point in our DFT code (108 atoms): 31 s on one H200.", "screened hybrid single point with a search for a lower electronic state in our DFT code, 4 runs (107 atoms): 60 to 162 s each on one H100.", "rev-vdW-DF2 single point in our DFT code (108 atoms): 26 s on 16 vCPUs (AMD EPYC).", "rev-vdW-DF2 relaxation with a search for a lower electronic state in our DFT code, 4 runs (107 atoms): 153 to 746 s each on 16 vCPUs (AMD EPYC 9755).", "r²SCAN+rVV10 spin–orbit single point in our DFT code (108 atoms): 15 s on one H200.", "r²SCAN+rVV10 spin–orbit single point with a search for a lower electronic state in our DFT code, 4 runs (107 atoms): 25 to 78 s each on one H100."]}